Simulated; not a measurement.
{"formula": "Ni5(TeO3)4Br2", "space_group": "C2/c", "property": "effective masses", "method": {"name": "r²SCAN+U+rVV10 without spin–orbit coupling or phonons, as the bare bands' conductivity masses, averaged over each edge's carriers at 300 K", "program": "The DFT code and BoltzTraP2 26.3.1"}, "notes": ["The layers lie in the bc plane.", "A carrier's mass is the harmonic mean over directions.", "The distance to the next band is the least at one k-point, among the states within 0.1 eV of the edge.", "Spin–orbit coupling on its heavy atoms can change the masses markedly.", "The moments are held in their order, which a real crystal may have lost at 300 K. Another order, even of nearly the same energy, can halve or double a heavy mass.", "Values are capped at 50 mₑ. A heavier mass is only rough, and the interpolation's noise can make it far too light.", "These masses can depend strongly on the U, and with the same U two codes differed by a quarter in one of our tests. Real carriers in such a crystal may hop as small polarons, which are left out.", "Coordinates of k are in the reciprocal axes of the conventional cell.", "The remaining notes are on the crystal's structure and ground state.", "In our tests on oxides of divalent Mn or Ni, the gap in r²SCAN with a U was mostly too narrow, by up to 1.8 eV.", "r²SCAN+U+rVV10 can choose the wrong magnetic order, or give one to a crystal that really has none."], "caution": "Some of these results are doubtful; see the notes after them.", "values": {"electron_mass_mₑ": 15, "electron_masses_by_direction_mₑ": {"along b": 5.7, "at 2° from a": "over 50", "at 2° from the normal to the ab plane": "over 50"}, "electron_mass_within_layers_mₑ": 11, "electron_density_of_states_mass_mₑ": 7.7, "effective_density_of_conduction_states_at_300_K_per_cm3": 5.4e+20, "conduction_bottom_at": "zone-boundary point k = (1, 0, −0.5)", "distance_to_the_next_conduction_band_of_its_spin_eV": 0.1, "hole_mass_mₑ": 2.9, "hole_masses_by_direction_mₑ": {"at 11° from the normal to the ab plane": 1.4, "along b": 5.3, "at 11° from a": 8.1}, "hole_mass_within_layers_mₑ": 2.4, "hole_density_of_states_mass_mₑ": 3.1, "effective_density_of_valence_states_at_300_K_per_cm3": 1.4e+20, "valence_top_at": "Γ", "distance_to_the_next_valence_band_of_its_spin_eV": 0.01}, "structure": {"cell": {"a": 20.033, "b": 5.234, "c": 16.198, "beta": 124.44}, "sites": [["Ni", "4e", 0, 0.2455, 0.25], ["Ni", "8f", 0.0095, 0.2184, 0.6225], ["Ni", "8f", 0.0859, 0.2152, 0.4701], ["Te", "8f", 0.1225, 0.3182, 0.1361], ["Te", "8f", 0.1449, 0.2853, 0.8794], ["Br", "8f", 0.2382, 0.3002, 0.5994], ["O", "8f", 0.0398, 0.1681, 0.1443], ["O", "8f", 0.0631, 0.4958, 0.3687], ["O", "8f", 0.0686, 0.379, 0.5685], ["O", "8f", 0.0753, 0.007, 0.8538], ["O", "8f", 0.0914, 0.1454, 0.017], ["O", "8f", 0.113, 0.3362, 0.7495]], "relaxed_in": "r²SCAN+U+rVV10 (U = 2.4 eV on Ni)", "starting_structure": "a measured one from the Crystallography Open Database"}, "ground_state": {"method": "r²SCAN+U+rVV10", "program": "dft", "energy_above_hull_meV_per_atom": 5, "magnetic_order": "antiferromagnetic"}, "notes_on_the_results": {"notes": ["Electrons, whose edge lies at the zone-boundary point k = (1, 0, −0.5): 5.65 mₑ along b, 75 at 2° from a and 110 at 2° from the normal to the ab plane, with a harmonic mean of 15.0. Within the layers the mass runs from 5.65 mₑ along b to 93 along c, with a harmonic mean of 10.6, or 10.2 with the heavier counted as 50. Their density-of-states mass, with all bands and valleys, is 7.71 mₑ. At the edge's own wavevector, the next band of its spin lies 0.24 eV higher. Among the states within 0.1 eV of the edge, that vertical distance falls to about 0.10 eV.", "HSE06 puts the conduction bottom at zone-boundary point k = (0, 0, 0.5), so the electrons' masses may differ from these."], "on_the_method": {"known_error": "We have no test on magnets or on bands as narrow as its electrons', whose masses depend strongly on the functional and the U, and whose real carriers often hop as small polarons."}}, "run_times": {"this_property": ["r²SCAN+U+rVV10 single point with band energies, 8 runs (46 atoms, 81 k-points, spin-polarised): from 3.5 min (bands at 28 k-points) to 12 min (bands at 160 k-points) on 16 vCPUs, summing to 44 min.", "BoltzTraP2, band interpolation and Boltzmann transport (46 atoms, 26 bands, 404 irreducible k-points): 8 s on 4 vCPUs (Intel Xeon).", "Together these used 12 vCPU-hours."]}}